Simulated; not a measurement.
{"formula": "Y2HfS5", "space_group": "Pnma", "property": "band gap's change with temperature", "method": {"name": "the non-adiabatic theory of Allen, Heine and Cardona, with r²SCAN's electrons and harmonic phonons from displaced atoms in a supercell, and a learned potential's thermal expansion", "program": "VASP 6.6.1, with our DFT code for the Born charges, the electronic permittivity and the expansion's effect on the gap; UPET 0.3.1 for the learned potentials; phonopy 4.13.0 to test the phonons; and our own scripts for the force constants, the longest polar waves, Fröhlich's estimate and the expansion", "known_error": "In our tests on tetrahedral group IV, III–V and II–VI semiconductors, 12 slopes near 300 K were typically 12% off measurement, mostly too gentle, and 15 zero-point shifts 40% off (most against the values in Miglio et al., arXiv:2011.12765), mostly too large in size, but other crystals may err far more: in LiH the method missed nearly all of the gap's measured fall from 0 to 300 K."}, "notes": ["Each shift, and each change of the cell, is from the static crystal, whose atoms are at rest. A band edge's shift is positive upward in energy. The edges' wave vectors are the ground state's, and a real or warm crystal may order its valleys otherwise. Excitons, spin–orbit coupling and the phonons' anharmonicity are left out.", "The thermal expansion is by the quasi-harmonic approximation to first order, in the learned potential PET-OMAD, on a structure that the potential relaxed and DFT didn't. Its strains are put on the cell that is given, and DFT gives their effect on the gap.", "Such potentials' expansions are typically 10 to 20% off measurement, and sometimes far more, and they often err on which axis expands more.", "The phonons were calculated in one supercell, of 64 atoms and with one wave vector for its electrons, and interpolated to a mesh of 8×10×10, with a correction for longer polar waves.", "A broadening of the levels by 20 meV leaves the polar phonons' part of the slope unsure by about 20%, and usually too steep.", "With Hf, spin–orbit coupling can change an edge and its shift.", "Fröhlich's binding, αħω, is what the field of the polar phonons alone would give a carrier at its band edge, and is only for comparison. Its mass is the square of the mean of √m over directions and over the edge's bands, a polar phonon's energy from the edge.", "The gap at 300 K is the ground state's gap without spin–orbit coupling plus the shift, so it has that gap's error.", "The remaining notes are on the crystal's structure and ground state.", "The gap in r²SCAN is typically 20 to 30% too narrow, by our tests."], "values": {"slope_at_300_K_meV_per_K": -0.26, "zero_point_shift_meV": -93, "shift_at_300_K_meV": -135, "change_from_0_to_300_K_meV": -42, "band_gap_at_300_K_in_r²SCAN_eV": 1.42, "by_vibrations_at_a_fixed_lattice": {"slope_at_300_K_meV_per_K": -0.35, "zero_point_shift_meV": -106, "shift_at_300_K_meV": -169}, "by_thermal_expansion": {"slope_at_300_K_meV_per_K": 0.1, "zero_point_shift_meV": 13, "shift_at_300_K_meV": 34}, "valence_edge_at_a_fixed_lattice": {"at": "Γ", "slope_at_300_K_meV_per_K": 0.21, "zero_point_shift_meV": 60, "shift_at_300_K_meV": 98}, "conduction_edge_at_a_fixed_lattice": {"at": "Γ", "slope_at_300_K_meV_per_K": -0.14, "zero_point_shift_meV": -46, "shift_at_300_K_meV": -71}, "frohlich_coupling": {"hole": 1.0, "electron": 1.1}, "frohlich_binding_meV": {"hole": 40, "electron": 43}, "frohlich_mass_m_e": {"hole": 0.62, "electron": 0.72}, "mean_electronic_permittivity": 7.9, "mean_static_permittivity": 17.8, "mean_polar_phonon_meV": 38, "mean_phonon_meV": 26, "rms_displacement_along_one_axis_pm": {"S": {"0 K": 4.9, "300 K": 8.0}, "Y": {"0 K": 3.9, "300 K": 8.1}, "Hf": {"0 K": 3.1, "300 K": 7.2}}, "volume_change_in_a_learned_potential_percent": {"0 K": 0.48, "300 K": 1.05}, "axes_change_at_300_K_in_a_learned_potential_percent": {"a": -0.04, "b": 0.52, "c": 0.57}}, "structure": {"cell": {"a": 11.546, "b": 7.736, "c": 7.257}, "sites": [["Y", "8d", 0.1788, 0.0026, 0.0217], ["Hf", "4c", 0.4946, 0.25, 0.0749], ["S", "4c", 0.2069, 0.25, 0.3109], ["S", "4c", 0.3192, 0.25, 0.8326], ["S", "4c", 0.4965, 0.25, 0.4466], ["S", "8d", 0.0933, 0.0357, 0.6602]], "relaxed_in": "r²SCAN", "starting_structure": "a measured one from the Crystallography Open Database"}, "ground_state": {"method": "r²SCAN", "program": "our DFT code", "energy_above_hull_meV_per_atom": 12, "band_gap_eV": 1.55, "band_gap_with_spin_orbit_eV": 1.53, "magnetic_order": "none"}, "notes_on_the_results": {"notes": ["A second learned potential, PET-MAD, gives its own expansion, likewise of a structure that it relaxed, which moves the gap by +10 meV at 0 K and +25 meV at 300 K, with a slope of +0.070 meV/K.", "Halving that mesh moves the shifts at 0 and 300 K by 13 and 6 meV, and the slope by 0.04 meV/K.", "In VASP's runs for the vibrations, the gap between the wave vectors of the ground state's edges is 1.57 eV before any shift."]}, "run_times": {"this_property": ["Our DFT code, r²SCAN single point (32 atoms, 24 k-points): 33 s on 4 vCPUs (Intel Xeon).", "Our DFT code, r²SCAN single point, 7 runs (32 atoms, 72 k-points): 16 to 38 s each on 16 vCPUs, summing to 2.9 min.", "Our DFT code, r²SCAN DFPT permittivity and Born charges with their ground state (32 atoms, 24 k-points, further k-points of its own for the field's response): 2.1 min on 16 vCPUs (AMD EPYC).", "The learned potential PET-OMAD, relaxation, and quasi-harmonic phonons in supercells (32-atom unit cell): 2.7 min on 16 vCPUs (Intel Xeon).", "Our DFT code, r²SCAN single point with band energies, 7 runs (32 atoms, 18 k-points, bands at 33 k-points): 12 to 48 s each on 16 vCPUs, summing to 3.1 min.", "The learned potential PET-MAD, relaxation, and quasi-harmonic phonons in supercells (32-atom unit cell): 5.0 min on 16 vCPUs (AMD EPYC)."]}}